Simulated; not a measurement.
{"material": "amorphous SiO₂/largely crystalline HfO₂ with an oxide layer of 75% W and 25% Y", "family": "dipole layers between amorphous silica and largely crystalline hafnia", "design": {"dopant": "Y", "codopant": "W", "share": 75}, "added_cations_1e14_per_cm2": {"W": 5.44, "Y": 1.81}, "method": "Learned potentials made this structure. NEP89 quenched the two films, and PET-MAD relaxed them, and then, with every mass set to 25 u, melted the middle of the stack at 5000 K, held it at 3200 K for 4.5 ps, cooled it to 1400 K in 9 ps and then to 100 K, and relaxed it. r²SCAN at 500 eV (PAW, Γ point, dipole correction) then relaxed it for up to 12 steps, towards 0.12 eV/Å. Atoms tagged 0 stayed where the potentials put them, and those tagged 2 moved as one body. The undoped stacks' and crystalline oxides' values were calculated beforehand in the DFT code, with the same PAW files. A threshold shift is the vacuum step of a blank, which is the same stack with a layer of HfO₂, less this stack's.", "check_against_measurements": "This method missed its check: for six elements, differences between mean shifts were 0.32 V off, where 0.25 was allowed and predicting no change gives 0.44. That supports a large change's direction, and not its size. The other quantities are unchecked. No measured shift was compared for W. Measured with Y alone, in other stacks: −0.14 V for 0.1 nm of its oxide, and −0.22 V for 0.7 nm (Zheng et al., IEEE Transactions on Electron Devices, 2022).", "limits": "There is no silicon channel, gate metal or fixed charge, and the layer was put at the interface by hand. The potentials have no explicit long-range electrostatics. PET-MAD's energies favour large dipoles more than r²SCAN's do, so it probably exaggerates differences between layers. The slab's free faces can set its gap. The melt's height is fixed by an assumed volume for each oxide, which the added thickness mostly repeats.", "note": "This is one small glass. Its step scatters from glass to glass by 0.6 to 1.2 V, depending on the layer, so only the mean of many is a prediction. A state's shares are as the DFT code divides it among the atoms, and another division would give other shares.", "zero_of_the_shifts": "The blank only adds HfO₂ to HfO₂, which should shift nothing, yet its vacuum step lies 0.26 ± 0.05 V from that of the stack with no layer, for an unknown cause. So the zero of these shifts is unsure by about that much, and those from the blank were mostly more negative than the measured ones. This layer's mean shift is negative from the blank and positive from the stack with no layer, so the calculation doesn't show which way it moves a threshold.", "threshold_shift_of_all_cells_V": {"mean": -0.235, "standard_error": 0.076, "cells": 127, "mean_from_the_stack_with_no_layer": 0.027}, "r2SCAN": {"vacuum_step_hafnia_less_silica_eV": -1.283, "slab_gap_eV": 2.469, "highest_filled_state_shares": {"O": 0.97, "Si": 0.0, "Hf": 0.0, "Y": 0.0, "W": 0.02}, "lowest_empty_state_shares": {"O": 0.37, "Si": 0.02, "Hf": 0.01, "Y": 0.0, "W": 0.6}, "threshold_shift_V": 0.18, "largest_force_left_eV_per_angstrom": 0.233, "dopants": {"W": {"effective_coordination_number": 4.23, "oxygen_bond_angstrom": 1.819, "share_of_its_oxygens_on_Si": 0.23, "share_of_its_oxygens_on_Hf": 0.46}, "Y": {"effective_coordination_number": 4.68, "oxygen_bond_angstrom": 2.205, "share_of_its_oxygens_on_Si": 0.3, "share_of_its_oxygens_on_Hf": 0.6}}, "Si_O_Si_bridges": 43, "oxygens_on_one_Si": 9, "O_O_bonds": 0}, "structure_from_the_learned_potentials": {"cell_angstrom": [10.5, 10.5, 30.0], "elements": "O Si O Si O O Si Si O Si O Si O O O O Si O O O O Si Si O O O Si O O O O O Si O O O O Si O O O O Si O O Si Si Si O O O Si O O Si O O O O O O Si Si O O O O O Si Si Si Si O O O O O Hf O Hf O Hf O O O O Hf O O O Hf O O O Hf Hf O O O O O Hf O O O Hf O O O O O Hf Hf Hf Hf Hf Hf O O Hf O O O O Hf Hf O Hf O O Hf O Hf O O O O Hf Hf Hf O O O O O O Y O Y O O O W O O O O O O W O W O W O W O O O O W O O", "tags": "11000111100000111010100001100110101010001001010000001100100111111111110012121112111122121221121111122122122212211212212221221212222211112212121111111111111111111111111111111", "positions_angstrom": [[5.49, 5.912, 17.438], [6.43, 2.323, 10.971], [5.775, 4.204, 5.377], [0.482, 7.724, 6.02], [7.397, 4.171, 7.387], [0.437, 0.109, 12.002], [5.503, 10.269, 10.716], [6.87, 0.276, 13.163], [8.726, 5.993, 14.346], [7.151, 4.893, 5.94], [1.87, 5.605, 8.256], [2.647, 4.184, 8.266], [4.549, 8.046, 6.278], [10.038, 4.964, 7.252], [7.051, 2.52, 9.482], [7.605, 5.166, 9.534], [6.573, 6.42, 9.494], [0.224, 9.252, 5.476], [7.596, 7.684, 9.553], [6.677, 8.81, 7.391], [5.115, 1.364, 10.736], [1.114, 0.074, 5.929], [10.056, 5.0, 5.621], [2.691, 8.866, 8.181], [0.391, 0.531, 7.297], [1.673, 5.412, 11.037], [2.317, 3.939, 11.164], [0.072, 7.45, 7.596], [1.223, 1.496, 5.147], [10.044, 5.969, 9.72], [0.393, 4.591, 13.253], [8.544, 4.627, 5.116], [2.735, 9.214, 9.771], [0.797, 4.043, 5.14], [1.165, 2.678, 11.439], [3.434, 2.932, 5.432], [6.759, 10.132, 9.67], [5.918, 7.465, 6.909], [4.088, 4.281, 7.531], [10.306, 6.548, 5.138], [5.797, 5.522, 13.384], [8.363, 1.619, 7.482], [0.286, 5.98, 8.276], [9.416, 3.808, 11.127], [2.669, 10.062, 5.982], [8.87, 5.213, 10.552], [9.507, 0.617, 8.104], [7.537, 9.067, 8.737], [5.611, 6.534, 8.202], [2.092, 7.518, 5.968], [8.942, 9.605, 8.209], [4.738, 3.371, 6.334], [7.243, 1.524, 12.128], [10.052, 1.142, 9.602], [7.131, 2.637, 7.871], [1.788, 3.089, 7.394], [0.484, 7.176, 12.692], [5.706, 2.26, 7.105], [6.842, 6.506, 5.972], [8.068, 5.818, 11.867], [4.284, 9.367, 10.188], [10.296, 3.336, 12.429], [6.506, 5.342, 11.921], [5.691, 6.28, 10.852], [2.905, 3.558, 9.725], [2.101, 8.027, 10.704], [5.953, 9.795, 12.196], [2.013, 0.18, 9.953], [0.744, 0.883, 10.682], [1.81, 6.858, 11.812], [1.808, 2.898, 5.756], [3.081, 8.616, 6.616], [9.73, 2.203, 13.33], [2.03, 9.034, 24.88], [8.743, 5.719, 17.244], [5.53, 9.032, 24.876], [5.547, 8.099, 21.01], [0.294, 6.827, 20.688], [9.104, 5.549, 21.149], [3.781, 2.635, 24.442], [0.667, 2.648, 18.443], [3.81, 1.684, 20.779], [6.76, 8.009, 18.863], [3.748, 0.346, 19.32], [3.783, 4.104, 23.051], [7.283, 4.103, 23.06], [5.578, 4.182, 19.628], [2.039, 6.591, 24.824], [0.271, 0.183, 19.425], [0.28, 4.107, 23.063], [7.28, 2.63, 24.446], [3.691, 5.675, 19.196], [7.191, 5.594, 19.288], [9.03, 6.59, 24.831], [3.788, 6.994, 20.788], [0.248, 1.573, 20.852], [8.868, 8.121, 17.659], [3.776, 8.332, 19.218], [1.994, 5.448, 21.123], [2.034, 3.783, 24.872], [7.284, 1.378, 22.86], [5.43, 9.6, 19.372], [3.789, 6.632, 22.866], [0.273, 1.381, 22.865], [1.917, 2.778, 20.824], [5.533, 5.222, 23.348], [0.278, 9.353, 23.066], [7.283, 6.631, 22.869], [9.492, 0.329, 17.318], [3.779, 9.352, 23.059], [9.028, 3.782, 24.88], [0.09, 6.998, 17.21], [2.112, 4.204, 19.392], [3.782, 7.884, 24.453], [2.119, 9.5, 19.543], [0.28, 7.886, 24.459], [9.03, 5.223, 23.356], [2.068, 0.239, 21.236], [5.532, 1.339, 24.812], [7.281, 7.883, 24.456], [3.779, 1.378, 22.86], [9.016, 0.244, 21.233], [7.283, 9.35, 23.062], [5.532, 6.588, 24.825], [9.068, 9.53, 19.187], [0.279, 2.635, 24.45], [3.883, 1.562, 16.407], [5.532, 10.466, 23.343], [0.283, 6.633, 22.874], [9.028, 9.034, 24.884], [2.029, 10.47, 23.349], [5.528, 3.78, 24.873], [7.228, 6.95, 20.79], [3.872, 3.138, 19.271], [2.267, 7.175, 17.288], [9.153, 2.732, 20.675], [2.029, 1.343, 24.817], [9.029, 10.47, 23.35], [7.327, 1.592, 20.698], [2.034, 5.223, 23.35], [5.589, 2.802, 21.1], [9.027, 1.34, 24.823], [6.875, 7.497, 15.901], [5.478, 5.522, 21.2], [3.954, 3.793, 14.754], [6.21, 3.801, 11.572], [8.96, 4.294, 19.161], [7.34, 0.098, 19.286], [10.165, 0.233, 13.972], [2.998, 6.56, 12.894], [7.114, 2.987, 19.103], [3.54, 9.652, 15.104], [3.595, 6.002, 17.137], [0.436, 5.521, 18.999], [8.956, 8.043, 20.598], [2.767, 4.472, 17.217], [3.435, 4.041, 12.305], [5.411, 9.875, 17.312], [1.997, 8.015, 21.03], [10.398, 6.214, 14.302], [8.197, 10.122, 13.723], [0.613, 1.073, 17.348], [5.927, 0.724, 14.437], [4.036, 5.166, 13.759], [1.817, 10.266, 17.538], [7.286, 6.884, 17.424], [5.539, 0.301, 21.145], [0.766, 1.438, 15.642], [3.853, 6.262, 15.315], [0.489, 8.165, 18.993], [4.721, 0.187, 15.814], [0.017, 7.832, 15.339], [0.529, 5.45, 15.841]]}, "structure_after_r2SCAN": {"cell_angstrom": [10.5, 10.5, 30.0], "elements": "O Si O Si O O Si Si O Si O Si O O O O Si O O O O Si Si O O O Si O O O O O Si O O O O Si O O O O Si O O Si Si Si O O O Si O O Si O O O O O O Si Si O O O O O Si Si Si Si O O O O O Hf O Hf O Hf O O O O Hf O O O Hf O O O Hf Hf O O O O O Hf O O O Hf O O O O O Hf Hf Hf Hf Hf Hf O O Hf O O O O Hf Hf O Hf O O Hf O Hf O O O O Hf Hf Hf O O O O O O Y O Y O O O W O O O O O O W O W O W O W O O O O W O O", "tags": "11000111100000111010100001100110101010001001010000001100100111111111110012121112111122121221121111122122122212211212212221221212222211112212121111111111111111111111111111111", "positions_angstrom": [[5.696, 6.607, 17.261], [6.469, 2.314, 10.952], [5.775, 4.204, 5.377], [0.482, 7.724, 6.02], [7.397, 4.171, 7.387], [0.493, 0.161, 12.028], [5.527, 10.273, 10.71], [7.029, 0.28, 13.05], [8.72, 6.173, 14.36], [7.151, 4.893, 5.94], [1.87, 5.605, 8.256], [2.647, 4.184, 8.266], [4.549, 8.046, 6.278], [10.038, 4.964, 7.252], [7.047, 2.545, 9.464], [7.604, 5.181, 9.527], [6.556, 6.418, 9.511], [0.224, 9.252, 5.476], [7.558, 7.701, 9.58], [6.677, 8.81, 7.391], [5.14, 1.365, 10.773], [1.114, 0.074, 5.929], [10.056, 5.0, 5.621], [2.691, 8.866, 8.181], [0.391, 0.531, 7.297], [1.664, 5.455, 10.988], [2.34, 3.997, 11.156], [0.072, 7.45, 7.596], [1.223, 1.496, 5.147], [10.028, 5.984, 9.713], [0.335, 4.705, 13.244], [8.544, 4.627, 5.116], [2.744, 9.259, 9.751], [0.797, 4.043, 5.14], [1.195, 2.769, 11.489], [3.434, 2.932, 5.432], [6.74, 10.161, 9.616], [5.918, 7.465, 6.909], [4.088, 4.281, 7.531], [10.306, 6.548, 5.138], [5.742, 5.444, 13.41], [8.363, 1.619, 7.482], [0.286, 5.98, 8.276], [9.436, 3.827, 11.112], [2.669, 10.062, 5.982], [8.855, 5.224, 10.559], [9.507, 0.617, 8.104], [7.537, 9.067, 8.737], [5.611, 6.534, 8.202], [2.092, 7.518, 5.968], [8.942, 9.605, 8.209], [4.738, 3.371, 6.334], [7.398, 1.48, 11.976], [10.052, 1.141, 9.607], [7.131, 2.637, 7.871], [1.788, 3.089, 7.394], [0.315, 7.24, 12.486], [5.706, 2.26, 7.105], [6.842, 6.506, 5.972], [8.037, 5.79, 11.883], [4.279, 9.387, 10.219], [10.31, 3.399, 12.437], [6.474, 5.304, 11.962], [5.672, 6.236, 10.864], [2.896, 3.562, 9.721], [2.058, 8.077, 10.64], [6.065, 9.779, 12.155], [2.02, 0.22, 9.931], [0.748, 0.89, 10.678], [1.687, 6.92, 11.707], [1.808, 2.898, 5.756], [3.081, 8.616, 6.616], [9.736, 2.267, 13.336], [2.219, 9.575, 24.71], [8.867, 6.252, 17.096], [5.72, 9.573, 24.705], [5.742, 8.614, 20.818], [0.49, 7.344, 20.506], [9.28, 6.076, 20.972], [3.97, 3.176, 24.272], [0.906, 3.141, 18.203], [3.985, 2.189, 20.606], [7.05, 8.578, 18.709], [3.949, 0.831, 19.166], [3.972, 4.645, 22.881], [7.472, 4.644, 22.89], [5.751, 4.684, 19.515], [2.228, 7.132, 24.654], [0.447, 0.683, 19.232], [0.469, 4.648, 22.893], [7.469, 3.171, 24.276], [3.916, 6.17, 19.046], [7.336, 6.105, 19.138], [9.219, 7.131, 24.661], [3.982, 7.502, 20.62], [0.429, 2.064, 20.674], [9.107, 8.652, 17.432], [3.965, 8.805, 19.014], [2.185, 5.965, 20.94], [2.223, 4.324, 24.701], [7.474, 1.919, 22.69], [5.628, 10.097, 19.228], [3.978, 7.173, 22.695], [0.462, 1.922, 22.695], [2.085, 3.286, 20.633], [5.722, 5.762, 23.178], [0.467, 9.894, 22.896], [7.473, 7.172, 22.699], [9.711, 0.776, 17.082], [3.968, 9.893, 22.889], [9.218, 4.322, 24.709], [0.262, 7.459, 17.018], [2.291, 4.7, 19.206], [3.971, 8.424, 24.282], [2.305, 9.998, 19.361], [0.469, 8.427, 24.289], [9.22, 5.763, 23.185], [2.246, 0.757, 21.057], [5.721, 1.879, 24.642], [7.47, 8.424, 24.286], [3.969, 1.918, 22.69], [9.203, 0.774, 21.069], [7.472, 9.891, 22.891], [5.721, 7.129, 24.655], [9.243, 10.029, 18.963], [0.468, 3.175, 24.28], [4.126, 1.975, 16.107], [5.721, 11.007, 23.172], [0.472, 7.174, 22.704], [9.218, 9.574, 24.714], [2.218, 11.01, 23.178], [5.717, 4.321, 24.702], [7.446, 7.464, 20.619], [4.057, 3.637, 19.117], [2.393, 7.706, 17.038], [9.355, 3.242, 20.462], [2.218, 1.883, 24.646], [9.218, 11.011, 23.179], [7.523, 2.107, 20.525], [2.223, 5.764, 23.179], [5.772, 3.319, 20.961], [9.216, 1.88, 24.652], [7.144, 8.134, 15.7], [5.661, 6.047, 21.059], [3.31, 4.2, 14.754], [6.236, 3.76, 11.597], [9.113, 4.818, 18.985], [7.53, 0.625, 19.108], [10.257, 0.307, 14.022], [2.785, 6.69, 12.916], [7.281, 3.496, 18.948], [3.643, 9.966, 15.005], [3.786, 6.598, 17.008], [0.608, 6.018, 18.818], [9.17, 8.563, 20.413], [2.99, 5.047, 17.092], [3.514, 4.214, 12.221], [5.575, 10.263, 17.163], [2.192, 8.532, 20.856], [10.385, 6.385, 14.2], [8.341, 10.131, 13.637], [0.83, 1.558, 17.14], [6.11, 0.872, 14.275], [3.895, 5.391, 13.71], [2.047, 10.768, 17.374], [7.461, 7.462, 17.219], [5.736, 0.822, 20.98], [1.002, 1.85, 15.435], [4.073, 6.613, 15.194], [0.694, 8.652, 18.808], [4.868, 0.5, 15.643], [0.087, 8.122, 15.08], [0.61, 5.788, 15.763]]}, "run_times": ["melt and quench of 2 cells with the learned potential PET-MAD, 64 runs (173 atoms): 2,105 to 6,368 s each on 4 vCPUs (AMD EPYC, Intel Xeon).", "r²SCAN relaxation, 128 runs (173 atoms): 142 to 796 s each on 16 vCPUs (AMD EPYC, Intel Xeon).", "HSE06 single point, 4 runs (173 atoms): 520 to 941 s each on 16 vCPUs (AMD EPYC, Intel Xeon)."]}